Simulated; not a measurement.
{"formula": "V4Pd5", "space_group": "I4/mmm", "property": "altermagnetism and spin splitting", "method": {"name": "r²SCAN", "program": "dft", "known_error": "Its classing of a given order agreed with a second analysis for all 137 antiferromagnets in our tests, so it is as sure as the calculated order and structure."}, "notes": ["The remaining notes are on the crystal's structure and ground state.", "r²SCAN can give a metal moments that are too large, or that the real one lacks, and can choose the wrong order.", "r²SCAN's large moments on V made several metals' volumes over 5% too large in our tests."], "caution": "The crystal's structure or ground state is in some doubt; see the notes after the results.", "values": {"is_altermagnet": false, "largest_spin_moment_within_a_sphere_μB": 1.54, "best_other_order_less_best_altermagnet_meV_per_magnetic_atom": -109}, "structure": {"cell": {"a": 8.263, "c": 3.806}, "sites": [["V", "8i", 0.3355, 0, 0], ["Pd", "2a", 0, 0, 0], ["Pd", "8h", 0.3318, 0.3318, 0]], "relaxed_in": "r²SCAN", "starting_structure": "a calculated one from the Alexandria database"}, "ground_state": {"method": "r²SCAN", "program": "dft", "energy_above_hull_meV_per_atom": 42, "magnetic_order": "antiferromagnetic"}, "notes_on_the_results": {"notes": ["In the calculated order, spins are opposed in 3/5 of the V–V pairs at 2.71 Å and in all at 3.81 Å. The real crystal's pattern can be another.", "It isn't an altermagnet, since a translation takes one spin's atoms to the other's, which makes the two spins' bands the same at every k-point. Of the orders that were searched, the best altermagnet lies 109 meV per V higher. That compares the best order of each sort on the structure and k-points of the search's rougher runs, and so leaves out what each gains by relaxing.", "The remaining notes are on the crystal's structure and ground state.", "A non-collinear magnetic order, of which none was calculated, is likely to be lower.", "In its magnetic order, a distortion shifts atoms by up to 0.02 Å, which is averaged out in the structure that is given."]}}